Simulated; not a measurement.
{"formula": "Sr2MnScO6", "space_group": "Fm-3m", "property": "optical response and colour of a metal", "method": {"name": "r²SCAN+U (U = 1.7 eV on Mn)", "program": "dft", "known_error": "In our tests on 21 metals, its reflectance near 633 nm missed the measured one by 4 percentage points in the median, but by 19 to 28 in copper, TiN and AuAl₂, and in an earlier test by 38 in VN."}, "notes": ["The spectrum is that of independent particles, without local fields or spin–orbit coupling. The free electrons' damping isn't calculated, but taken as 0.1 eV. The transitions between bands are smeared by 0.1 eV, and their lifetimes, which would smooth peaks and dips, are left out.", "A reflectance is a flat surface's at normal incidence, and the colour is that of its mirror reflection in daylight. They and ε are means over polarisations. The film is free-standing and has that mean ε, and the sunlight is AM1.5G. The sphere is far smaller than the wavelength, and a value for a range is a mean over photon energy.", "These are the figures of the magnetic order that is given, and can change much with that order. The plasma energy and colour can be far off if the moments are false.", "The lowest plasmon is taken as the first energy at which ε₁ rises through zero with an ε₂ under 2, or under 5 if that zero is sharp. The strongest peak of energy loss can lie far higher.", "The remaining notes are on the crystal's structure and ground state.", "r²SCAN+U can choose the wrong magnetic order, or give one to a crystal that really has none."], "caution": "The crystal's structure or ground state is in some doubt; see the notes after the results.", "structure": {"cell": {"a": 7.88}, "sites": [["Sr", "8c", 0.25, 0.25, 0.25], ["Mn", "4a", 0, 0, 0], ["Sc", "4b", 0.5, 0.5, 0.5], ["O", "24e", 0.2388, 0, 0]], "relaxed_in": "r²SCAN+U (U = 1.7 eV on Mn)", "starting_structure": "a calculated one from the Alexandria database"}, "values": {"unscreened_plasma_energy_of_free_electrons_eV": 2.16, "lowest_plasmon_eV": 1.18, "interband_onset_eV": null, "width_of_clear_window_above_plasmon_eV": 2.18, "reflectance_percent": {"450 nm": 15, "550 nm": 11, "633 nm": 9, "650 nm": 9}, "permittivity_at_633_nm": {"ε1": 3.5, "ε2": 0.13}, "interband_ε2": {"0.5 eV": 6.1, "0.75 eV": 1.5, "1 eV": 0.39, "1.25 eV": 0.09, "1.5 eV": 0.04, "2 eV": 0.07, "3 eV": 0.34, "5 eV": 4.1}, "colour_CIELAB": {"L*": 40, "a*": -1, "b*": -10, "C*": 10}, "sunlight_absorbed_by_an_opaque_piece_percent": 77, "daylight_through_a_10_nm_film_percent": 96, "absorption_of_a_small_sphere_in_water_um2_per_um3": {"400 to 700 nm": 0.6, "700 to 1350 nm": 8.9}, "mean_interband_ε2_from_800_to_2500_nm": 1.0}, "ground_state": {"method": "r²SCAN+U", "program": "dft", "energy_above_hull_meV_per_atom": 22, "magnetic_order": "ferromagnetic"}, "notes_on_the_results": {"notes": ["With the transitions between bands, the lowest plasmon lies at 1.18 eV, where the mean ε₁ rises through zero and ε₂, with the free electrons' part, is 0.41.", "Up to 8 eV, the mean ε₂ of the transitions between bands has local peaks of 4.6 at 4.3 eV, 4.8 at 4.9 eV and 5.1 at 6.8 eV. It is already over 1 at 0.3 eV, the lowest energy that is looked at, so no onset is given. But it falls under 1 higher up. Counting only energies below 5 eV, it stays there longest from 0.83 eV, and that stretch ends at 3.36 eV. It stays under 1 from the plasmon up to 3.36 eV, which is a clear window of 2.18 eV.", "Between 0.5 and 5 eV, a small sphere of it in water absorbs with its most prominent peak at 0.92 eV, where its cross-section for each volume is 78 μm² per μm³ and ε is −3.3 + 1.2i. The sphere's plasmon needs ε₁ near −3.5 and a small ε₂.", "The remaining notes are on the crystal's structure and ground state.", "The Mn ions lie on a symmetry axis and, by a rough count from the net moment, may have their d level partly filled. Uniform strains that split it led to no clearly lower state, but no run started from a Jahn–Teller distortion that alternates from ion to ion. So r²SCAN+U could have missed a gap that needs such a distortion, or an order of the orbitals or charges.", "The crystal comes out as a metal with its U, which suits insulators: a U favours moments, and an order of charges or orbitals that would open a gap can be missed."]}, "run_times": {"this_property": ["r²SCAN+U single point with independent-particle optics (10 atoms, 1,024 k-points, 103 bands, k·p interpolation between the k-points, spin-polarised): 85 s on 4 vCPUs (AMD EPYC)."]}}